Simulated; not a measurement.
{"formula": "CdZn4Se4S", "space_group": "Imm2", "property": "relaxed structure and formation energy", "method": {"name": "r²SCAN", "program": "dft", "known_error": "On compounds other than oxides and halides in our tests, it missed measured formation enthalpies by 0.06 eV per atom and volumes by 1.6% on average. Its competing phases and elements may have used one too. Put on one zero, their energies agreed within 0.13 meV per atom in nine of ten, but about one magnetic run in fifty ended in another state."}, "notes": ["A learned potential took the relaxation's first steps, and DFT finished it. No distortion of lower symmetry was looked for, except any that an order of spins or orbitals brings, so the crystal may be unstable against one.", "The hull is built from a list of measured and predicted phases of these elements, in the same method. Most of those were relaxed by a learned potential and then loosely by DFT, which in a few left the potential's cell as it was.", "A label such as Zn1 counts that element's sites, in the structure's order.", "Our list of phases has no other structure of this formula, so none was compared.", "The relaxed crystal is itself among the listed phases, one from the Materials Project.", "The gap in r²SCAN is typically 20 to 30% too narrow, by our tests."], "structure": {"cell": {"a": 4.03, "b": 20.11, "c": 5.722}, "sites": [["Cd", "2a", 0, 0, 0], ["Zn", "4d", 0, 0.203, 0.0213], ["Zn", "4d", 0, 0.4007, 0.0198], ["Se", "4d", 0, 0.105, 0.2758], ["Se", "4d", 0, 0.3016, 0.2743], ["S", "2b", 0, 0.5, 0.2309]], "relaxed_in": "r²SCAN", "before_relaxation": {"source": "a calculated one from the Materials Project", "space_group": "Imm2", "cell": {"a": 4.091, "b": 20.386, "c": 5.791}, "sites": [["Cd", "2a", 0, 0, 0], ["Zn", "4d", 0, 0.2014, 0.0116], ["Zn", "4d", 0, 0.4013, 0.0182], ["Se", "4d", 0, 0.1046, 0.2735], ["Se", "4d", 0, 0.301, 0.2654], ["S", "2b", 0, 0.5, 0.2315]]}}, "values": {"formation_energy_eV_per_atom": -0.846, "energy_above_hull_meV_per_atom": 13, "cohesive_energy_eV_per_atom": 2.85, "band_gap_eV": 1.75, "gap_is_direct": true, "least_direct_gap_eV": 1.75, "density_g_per_cm3": 5.17, "volume_Å3_per_atom": 23.18, "magnetic_order": "none", "dimensions_of_bonding": 3, "is_polar": true, "nearest_neighbours_Å": {"Zn–S": 2.33, "Zn–Se": 2.45, "Cd–S": 2.54}, "neighbours": {"Cd": "2 S at 2.54 Å and 2 Se at 2.64 Å [CdS₂Se₂ tetrahedron, angles 105 to 111°]", "Zn1": "4 Se (2 at 2.45 and 2 at 2.46 Å) [ZnSe₄ tetrahedron]", "Zn2": "1 S at 2.33 Å and 3 Se (2 at 2.45 and 1 at 2.47 Å) [ZnSSe₃ tetrahedron]", "Se1": "3 Zn at 2.45 Å and 1 Cd at 2.64 Å", "Se2": "4 Zn (1 at 2.45, 2 at 2.46 and 1 at 2.47 Å)", "S": "2 Zn at 2.33 Å and 2 Cd at 2.54 Å"}, "shortest_distances_of_other_pairs_Å": {"Cd–Zn": 3.95, "Zn–Zn": 3.98}, "lowest_mixture_of_other_formulas": [{"formula": "ZnSe", "space_group": "F-43m", "share_of_atoms": 0.6, "formation_energy_eV_per_atom": -0.851, "structure_is_from": "the Materials Project"}, {"formula": "CdSe", "space_group": "P6_3mc", "share_of_atoms": 0.2, "formation_energy_eV_per_atom": -0.765, "structure_is_from": "the Materials Project"}, {"formula": "ZnS", "space_group": "F-43m", "share_of_atoms": 0.2, "formation_energy_eV_per_atom": -0.982, "structure_is_from": "the Materials Project"}], "energy_above_that_mixture_meV_per_atom": 13}, "notes_on_the_results": {"notes": ["Through its 2 Se and 2 S, Cd shares corners with 2 Cd (Cd–S–Cd 105°) and 10 Zn. Through its 4 Se, Zn1 shares corners with 1 Cd and 11 Zn (Zn–Se–Zn 108 to 112°). Through its 3 Se and 1 S, Zn2 shares corners with 4 Cd and 8 Zn (Zn–Se/S–Zn 108 to 118°).", "The formation energy is relative to hcp Cd, hcp Zn, trigonal Se and orthorhombic S₈.", "No moments survive from a start with parallel spins.", "The band gap is direct, at Γ."]}, "run_times": {"relaxation_and_ground_state": ["The learned potential PET-MAD, first guess at the structure, which DFT may not use (10 atoms): 14 s on 4 vCPUs (AMD EPYC).", "r²SCAN single point (10 atoms, 40 k-points, spin-polarised): 23 s on 4 vCPUs (Intel Xeon Platinum 8175M).", "r²SCAN single point (10 atoms, 160 k-points): 7 s on 16 vCPUs (AMD EPYC).", "r²SCAN relaxation (10 atoms, 40 k-points, 4 steps): 15 s on 4 vCPUs (Intel Xeon 6975P-C).", "r²SCAN single point with band energies, 2 runs (10 atoms, 40 k-points): 13 s (bands at 9 k-points) and 19 s (bands at 54 k-points) on 4 vCPUs.", "Together these used 7.5 vCPU-minutes."]}}